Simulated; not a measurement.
{"formula": "BaPb2SnS4", "space_group": "Imma", "property": "Bader charges", "method": {"name": "r²SCAN+rVV10, with Bader's analysis of the density", "program": "our DFT code", "known_error": "In our tests on over 100 crystals, our DFT code's and VASP's mean charges of an element differed by 0.01 e in the median, and by about 0.3 e at most, in perchlorates, where our DFT code's match a calculation with all the electrons."}, "notes": ["Sites are numbered by element in the order of the structure's list, and are given only where an element's atoms differ by 0.05 e or more.", "A Bader charge is not an oxidation state: in a salt it's usually smaller, and in an alloy it also counts how the atoms share the space.", "Our own script averages the atoms' charges, and gives any maximum of the density on a bond between two like atoms of a non-metal or metalloid to those atoms.", "The values leave out spin–orbit coupling.", "The remaining notes are on the crystal's structure and ground state.", "The ground state's two gaps alone don't show whether spin–orbit coupling has inverted the bands.", "Without spin–orbit coupling, the gap in r²SCAN+rVV10 of a compound of Pb, Bi or Po can be far wider than the real one, as it is in PbTe and Bi₂Te₃.", "With spin–orbit coupling a gap in r²SCAN+rVV10 is usually too narrow, unless the bands are inverted, so it needn't be nearer the real one than the gap without."], "structure": {"cell": {"a": 8.527, "b": 8.526, "c": 12.041}, "sites": [["Ba", "4a", 0, 0, 0], ["Pb", "4b", 0, 0, 0.5], ["Pb", "4c", 0.25, 0.25, 0.25], ["Sn", "4d", 0.25, 0.25, 0.75], ["S", "8h", 0, 0.0052, 0.7455], ["S", "8i", 0.2409, 0.25, 0.503]], "relaxed_in": "r²SCAN+rVV10", "starting_structure": "a calculated one from the Alexandria database"}, "values": {"mean_charges_e": {"Ba": 1.44, "Pb": 1.04, "Sn": 1.04, "S": -1.14}, "charges_of_unlike_sites_e": {"Pb1": 1.08, "Pb2": 1.0, "S1": -1.12, "S2": -1.17}, "mean_basin_volumes_Å3": {"Ba": 25.5, "Pb": 25.1, "Sn": 24.1, "S": 29.7}}, "ground_state": {"method": "r²SCAN+rVV10", "program": "our DFT code", "energy_above_hull_meV_per_atom": 73, "magnetic_order": "none"}, "run_times": {"this_property": ["Our DFT code, r²SCAN+rVV10 single point with Bader charges (16 atoms, 108 k-points): 9 s on 16 vCPUs (AMD EPYC)."]}}